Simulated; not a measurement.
{"fragment": "RhI", "formula": "RhI", "face": "MnP-type RhSi(011)", "about": "Part of a network of reactions for the thermal atomic layer deposition of RhSi on itself. The slab was cut from the crystal at rev-vdW-DF2's lattice (a = 5.570, b = 3.107, c = 6.393 Å), and is 7.0 Å thick, with its lowest 50% of atoms held and Si outermost. In rev-vdW-DF2 it had the lowest surface energy of 38 endings of 9 low-index faces that aren't polar, each in its smallest cell, at chemical potentials midway between those of the film's equilibria with its two neighbouring solids. In rev-vdW-DF2's tests of this slab with Cl, CO and an adatom, a finer k-mesh than the energies' moved an energy of adsorption by up to 0.02 eV (1.2%), and more held layers by 0.05 eV (3.8%), where the percentages are of those energies' mean size. The film is taken to be this form of the crystal, though it may grow in another, or be amorphous.", "method": "Plane-wave PAW DFT. rev-vdW-DF2 made the structures and vibrations, from starts that learned potentials proposed, and r²SCAN+rVV10, optB88-vdW and RPBE are single points on those structures. optB88-vdW is close kin to rev-vdW-DF2, so their agreement shows little, and RPBE has no dispersion, so it binds large fragments too weakly. A star marks what is adsorbed. Each fragment is alone in its cell on a clean face, where a film that grows is crowded and rough. Energies are electronic, with no zero-point energy unless they say so. The slab is Rh48Si48, with its lowest 48 atoms held, in a cell of 1.58 nm² by 22.5 Å, with a dipole correction. Its k-mesh is 2×2 shifted for structures and 2×2 shifted for energies, which are extrapolated from a Gaussian smearing of 0.2 eV. Each energy had a search for lower electronic states. rev-vdW-DF2's also tested for a magnet, and the other methods have spin only where it found one. Free molecules and solids were relaxed in rev-vdW-DF2 too, in cells and meshes of their own, and each method has one cutoff for them and the slab. Atoms count as bonded within 1.22 times the sum of their covalent radii plus 0.1 Å, and hollows of different stacking aren't told apart. Wavenumbers are with the slab held still, so by the reduced mass the stretch of a bond to one of its atoms is too low, by up to about half where that atom is much the lighter.", "search": "The learned potential PET-MAD relaxed 40 starts, which were made by docking it at random sites. It then tried 16 changes to the lowest. Another learned potential relaxed 48 more starts. DFT relaxed 5 of the proposed structures.", "known_errors": ["Against 9 binding energies of H, O and small molecules on Ru, Rh and Ir, derived from measurements, the mean absolute error was 0.33 eV (29% of the mean size) in rev-vdW-DF2, 0.49 (43%) in r²SCAN+rVV10, 0.33 (29%) in optB88-vdW and 0.29 (25%) in RPBE. In rev-vdW-DF2, all of them were too strong. RPBE's error is mostly that of NH₃ and two alkanes, which it binds too weakly or not at all. In rev-vdW-DF2, 7 differences between them of over 0.2 eV (0.61 on average) were 25% off, and 100% had the right sign. So rev-vdW-DF2 missed our pass mark (0.2 eV and 25%, with differences under 50% off and 85% right in sign). Trends between faces are barely tested. No measured case had a halogen, a precursor or a large ligand, or was on Mo or a compound.", "In all 26 whole reactions that were checked against tabulated enthalpies (of metal halides, carbonyls and RuO₄), all four methods put the way from the gaseous precursor to the film too far uphill, by a mean 1.6 to 1.9 eV a molecule (47% to 57% of the mean size). Their spread doesn't show this error, and how it's shared among the steps is unknown.", "A random 75 early fragments were searched again, about three times as hard and from another seed. In rev-vdW-DF2 that found a state over 0.1 eV lower (3% of a mean formation energy) in 6 of them, by at most 0.8 eV. The larger ones among them had had about 50 to 65 starts on PET-MAD, where later ones have 112."], "formation_energy_eV": {"reaction": "Rh(solid) + HI(g) → RhI* + 0.5 H2(g)", "rev-vdW-DF2": -1.32, "r²SCAN+rVV10": -1.41, "optB88-vdW": -1.4, "RPBE": -0.95, "range": "0.46 eV, 36% of their mean size (0.09 eV without RPBE)", "signs": "agree"}, "in_rev-vdW-DF2": {"bonded": "Rh to 4 Rh and 2 Si; I to 1 Rh", "bonds_to_the_slab_Å": {"Rh1–Si(s)": [2.2, 2.35], "Rh1–Rh(s)": [2.69, 2.79, 2.84, 2.95], "I2–Rh(s)": [3.08]}, "own_bonds_Å": {"Rh1–I2": 2.58}, "bader_charge_e": -0.87, "bader_charges_e": {"Rh1": -0.63, "I2": -0.23}, "work_function_eV": {"clean": 4.84, "with_it": 5.01}, "d_band_centre_of_the_bonded_atoms_when_clean_eV": -2.06, "largest_move_of_a_slab_atom_Å": 0.35, "wavenumbers_cm-1": "28 45 91 162 167 232", "poses_and_their_eV_above_it_on_the_structures_mesh": [["Rh to 4 Rh and 2 Si; I to 1 Rh", 0.0], ["Rh to 4 Rh and 2 Si; I to 1 Rh", 0.07], ["Rh to 2 Rh and 2 Si; I to 1 Rh", 0.14]], "structure_Å": "Rh1 0.00 0.00 0.88; I2 0.37 2.04 2.41; Si(s) -0.18 0.10 -1.46; Rh(s) -2.47 -0.21 -0.71; Rh(s) 1.92 1.24 -0.81; Rh(s) -0.75 2.33 -0.45; Rh(s) -0.44 -2.22 -0.58; Si(s) 1.78 -1.15 0.28"}, "run_times": ["a search for a fragment's poses with the learned potential PET-MAD (98 atoms): 231 s on 16 vCPUs (Intel Xeon).", "relaxations with a learned potential, and not DFT (98 atoms): 7 s on one shared H100.", "rev-vdW-DF2 relaxation of a slab, 6 runs (96 to 98 atoms): 34 to 325 s each on 16 vCPUs (AMD EPYC, Intel Xeon).", "rev-vdW-DF2 single point on a slab, with a search for lower electronic states, 3 runs (96 to 98 atoms): 20 to 224 s each on 16 vCPUs (AMD EPYC).", "r²SCAN+rVV10 single point on a slab, with a search for lower electronic states, 2 runs (96 to 98 atoms): 98 to 222 s each on 16 vCPUs (AMD EPYC, Intel Xeon).", "optB88-vdW single point on a slab, with a search for lower electronic states, 2 runs (96 to 98 atoms): 34 to 95 s each on 16 vCPUs (AMD EPYC, Intel Xeon).", "RPBE single point on a slab, with a search for lower electronic states, 2 runs (96 to 98 atoms): 19 to 42 s each on 16 vCPUs (AMD EPYC, Intel Xeon).", "rev-vdW-DF2 force constants of an adsorbate by finite differences in the DFT code (98 atoms): 197 s on 16 vCPUs (AMD EPYC)."]}